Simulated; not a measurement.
{"formula": "YAuSnS3", "space_group": "Cmcm", "property": "spin–orbit splittings at the band edges", "method": {"name": "r²SCAN with spin–orbit coupling", "program": "dft", "known_error": "In our tests on 11 semiconductors with no atom heavier than tellurium, r²SCAN's split-off energies were typically 5% under the measured ones (in Carrier and Wei, arXiv:cond-mat/0403409), while its gaps are usually too narrow, and its spin splittings have had only one test against measurement (Sakano et al., arXiv:1205.3005)."}, "notes": ["The bands, and so the gap, were made self-consistent with spin–orbit coupling, with no atom moved.", "The crystal has an inversion, which with time reversal keeps every level twofold, so no band's spins are split.", "Coordinates of k are in the reciprocal axes of the conventional cell."], "values": {"r²SCAN_gap_without_the_coupling_eV": 1.06, "r²SCAN_gap_with_the_coupling_eV": 1.02, "valence_top_at": "Γ", "conduction_bottom_at": "near k = (0.5, 0.5, 0.46)", "valence_spin_splitting_meV": 0, "valence_spin_splitting_coefficient_α_eV_Å": 0, "conduction_spin_splitting_meV": 0, "conduction_spin_splitting_coefficient_α_eV_Å": 0}, "structure": {"cell": {"a": 4.049, "b": 14.152, "c": 10.207}, "sites": [["Y", "4a", 0, 0, 0], ["Au", "4c", 0, 0.3472, 0.25], ["Sn", "4c", 0, 0.6923, 0.25], ["S", "4c", 0, 0.066, 0.25], ["S", "8f", 0, 0.369, 0.0235]], "relaxed_in": "r²SCAN", "starting_structure": "a calculated one from the Open Quantum Materials Database"}, "ground_state": {"method": "r²SCAN", "program": "dft", "energy_above_hull_meV_per_atom": 46, "magnetic_order": "none"}, "notes_on_the_results": {"notes": ["Without the coupling, neither edge is a threefold level that lies clear of the other bands, so no split-off energy is given.", "The remaining notes are on the crystal's structure and ground state.", "At its size, the gap in r²SCAN is typically 20 to 40% too narrow, by our tests, and can be under half the real one."]}, "run_times": {"this_property": ["r²SCAN+SOC single point with band energies (12 atoms, 48 k-points, with a search for the band edges over many further k-points): 16 s on 16 vCPUs (AMD EPYC)."]}}